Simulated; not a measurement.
{"formula": "HfTi3Bi2As2", "space_group": "P3m1", "property": "orbital make-up of the electronic states", "method": {"name": "r²SCAN, with Löwdin's projections of the states", "program": "our DFT code", "known_error": "In our tests on 61 crystals, our DFT code and VASP agreed within 0.05 eV on a centre and 1 point on a share nine times in ten, but another choice of orbitals often changes a share by 10 to 60% of itself, and typically moves a centre by 0.1 eV, or by 0.3 for an early metal's d and 0.7 for a metal's p."}, "notes": ["Our DFT code projects the states on free atoms' orbitals, made orthogonal by Löwdin's method, and our own script averages over energy, so counts and shares are approximate.", "A shell's centre is the mean energy of the middle 80% of its filled states, over all its element's atoms, and its marks are the means around their 10% and 90% points. Its count includes its share of the bonds, so a formally empty shell has one too.", "Energies are from the Fermi level, and states are counted down to −17 eV. A shell may have gaps between its marks, so its centre is a mean and needn't be a level. Weight in a distant band can pull a mark far out, and the centre too.", "Densities of states are of both spins, and are converged to about 5%, except beside narrow peaks and in dips. Those at the Fermi level are averaged over about 0.1 eV, so beside a steep edge they take in its tail.", "The rest of the states lies in shells that aren't named, such as most elements' outer s, or in no orbital, as between the atoms. Most metals' empty p shells aren't projected on, so their neighbours' counts and shares take in part of that weight.", "These states are calculated without spin–orbit coupling, which would split Bi 6p and Hf 5d."], "values": {"filled_shells": {"Hf 5d": {"electrons_per_atom": 3.2, "centre_eV": -2.83, "lower_mark_eV": null, "upper_mark_eV": -0.5}, "Ti 3d": {"electrons_per_atom": 3.0, "centre_eV": -1.99, "lower_mark_eV": -5.6, "upper_mark_eV": -0.3}, "Bi 6s": {"electrons_per_atom": 1.7, "centre_eV": -11.26, "lower_mark_eV": -12.2, "upper_mark_eV": -9.3}, "Bi 6p": {"electrons_per_atom": 3.6, "centre_eV": -2.91, "lower_mark_eV": -5.1, "upper_mark_eV": -1.1}, "As 4s": {"electrons_per_atom": 1.5, "centre_eV": -11.95, "lower_mark_eV": -12.8, "upper_mark_eV": -10.4}, "As 4p": {"electrons_per_atom": 3.8, "centre_eV": -4.05, "lower_mark_eV": -5.6, "upper_mark_eV": -2.6}}, "states_at_the_fermi_level_per_eV_per_atom": 0.36, "mean_states_per_eV_per_atom_in_ranges_from_the_fermi_level": {"−1.5 to 0 eV": 0.55, "−0.3 to 0 eV": 0.47, "0 to 0.3 eV": 0.32, "0 to 1.5 eV": 1.09}, "shares_at_the_fermi_level_percent": {"Ti 3d": 75, "Hf 5d": 16, "Bi 6p": 3, "As 4p": 2, "the rest": 4}, "states_at_the_fermi_level_per_eV_per_atom_of_its_element": {"Hf 5d": 0.46, "Ti 3d": 0.72, "Bi 6s": 0.006, "Bi 6p": 0.048, "As 4s": 0.001, "As 4p": 0.022}}, "structure": {"cell": {"a": 3.824, "c": 12.978}, "sites": [["Hf", "1a", 0, 0, 0], ["Ti", "1a", 0, 0, 0.3005], ["Ti", "1b", "1/3", "2/3", 0.4983], ["Ti", "1b", "1/3", "2/3", 0.7901], ["Bi", "1a", 0, 0, 0.6442], ["Bi", "1b", "1/3", "2/3", 0.1562], ["As", "1c", "2/3", "1/3", 0.3994], ["As", "1c", "2/3", "1/3", 0.888]], "relaxed_in": "r²SCAN", "starting_structure": "a calculated one from the Open Quantum Materials Database"}, "ground_state": {"method": "r²SCAN", "program": "our DFT code", "energy_above_hull_meV_per_atom": 36, "magnetic_order": "none"}, "notes_on_the_results": {"notes": ["Part of Hf 5d lies far down, among the s bands, which pull its lower mark down to −8.5 eV, so that isn't given as a value.", "Within 1.5 eV of the Fermi level the density of states, per eV and atom and averaged over about 0.1 eV, is highest (2.21) at +1.40 eV. Within 1.5 eV of the Fermi level it is lowest (0.31) at +0.10 eV."]}, "run_times": {"this_property": ["Our DFT code, r²SCAN single point with density of states (8 atoms, 363 k-points, 2,000-point k-mesh for the density of states): 29 s on 16 vCPUs (AMD EPYC)."]}}